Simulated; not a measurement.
{"formula": "Fe2Sn13", "space_group": "P-1", "property": "magnetic ground state among collinear orders", "method": {"name": "r²SCAN", "program": "dft", "known_error": "On metals of V to Ni other than oxides and halides in our tests, it told rightly whether a magnet has a net moment or is an antiferromagnet in 82 of 96, made strong magnets' net moments 14% too large on average, and gave moments to 13 of 22 that have no magnetic order. Its competing phases and elements may have used any of our builds. Put on one zero, their energies agreed within 0.13 meV per atom in nine of ten, but about one magnetic run in fifty ended in another state."}, "notes": ["The moments are spins alone, and a site's is that within a sphere whose radius is about 0.4 of its atom's shortest bond.", "A label such as Sn3 counts that element's sites, in the structure's order.", "The values with spin–orbit coupling rest on a further run, with no atom moved and the spins started along c. All the others leave it out.", "r²SCAN puts the magnetic metals Cr, Fe and Co too low in energy beside many of their compounds, so one that has been made can seem unstable, most of all where that element is among its competing phases. r²SCAN puts grey tin, the reference for Sn, about 0.1 eV per atom too far below white tin, the metal (against the real difference in Mehl et al., arXiv:2010.07168). So a metal's formation energy can be about 0.1 eV too high for each Sn atom, as our fit to measured intermetallics also finds, with a wide scatter. That changes its energy above the hull only where elemental Sn is a competing phase.", "Plain r²SCAN's moments in the antiferromagnetic metals that we tested were about right where the measured ones are large, but 1 to 2 μB too high where those are about 2 μB or less. Plain r²SCAN also gives moments, small or large, to many metals that have no magnetic order."], "caution": "Some of these results are doubtful; see the notes after them.", "structure": {"cell": {"a": 6.898, "b": 7.206, "c": 8.834, "alpha": 84.8, "beta": 113.57, "gamma": 93.16}, "sites": [["Fe", "2i", 0.0492, 0.1044, 0.271], ["Sn", "1a", 0, 0, 0], ["Sn", "2i", 0.0199, 0.5423, 0.8348], ["Sn", "2i", 0.1113, 0.1833, 0.5704], ["Sn", "2i", 0.2587, 0.7804, 0.3492], ["Sn", "2i", 0.3602, 0.873, 0.8792], ["Sn", "2i", 0.5213, 0.6161, 0.1911], ["Sn", "2i", 0.4169, 0.2384, 0.3127]], "relaxed_in": "r²SCAN", "starting_structure": "a calculated one from the Alexandria database"}, "values": {"magnetic_order": "antiferromagnetic", "kind_of_order_is_decided_in_this_method": true, "net_moment_μB_per_formula_unit": 0.0, "site_moments_μB": {"Fe": [1.86, -1.86], "Sn3": [0.03, -0.03]}, "with_spin_orbit": {"sizes_of_spin_moments_μB": {"Fe": 1.88}}, "without_it_on_the_same_k_points": {"sizes_of_spin_moments_μB": {"Fe": 1.88}}, "list_of_orders": [{"order": "the ground state's order (spins opposed in none of the Fe–Fe pairs at 4.47 Å, all at 4.94 Å, none at 6.07 Å and none at 7.01 Å)", "energy_meV_per_magnetic_atom": -4.5}, {"order": "spins opposed in none of the Fe–Fe pairs at 4.47 Å, all at 4.94 Å, none at 6.07 Å and all at 7.01 Å", "energy_meV_per_magnetic_atom": -4.1}, {"order": "spins opposed in none of the Fe–Fe pairs at 4.47 Å, none at 4.94 Å, none at 6.07 Å and all at 7.01 Å", "energy_meV_per_magnetic_atom": -2.6}, {"order": "parallel spins", "energy_meV_per_magnetic_atom": 0}, {"order": "spins opposed in all of the Fe–Fe pairs at 4.47 Å, all at 4.94 Å, none at 6.07 Å and all at 7.01 Å", "energy_meV_per_magnetic_atom": 4.5}]}, "ground_state": {"method": "r²SCAN", "program": "dft", "energy_above_hull_meV_per_atom": 204}, "notes_on_the_results": {"notes": ["By their coarse meshes of k-points, the list's energies can be several meV off.", "The crystal's relaxation moved far from the starting structure.", "Spins are parallel out to 4.48 Å, and opposed in all of the Fe–Fe pairs at 4.92 Å and in none at 6.09 Å. The spins form (0 1 −1) layers 1.7 to 3.5 Å apart, two up and two down.", "This is the lowest state found from 28 collinear starts. The list's distances and energies, per Fe, are from rougher runs with fewer k-points, on the structure relaxed from parallel spins. With the two compared states relaxed and with the full k-points, this state lies 5.0 meV per Fe below parallel spins. The list leaves out further states, from +1.2 up."]}}